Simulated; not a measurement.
{"formula": "Fe2CoAl", "space_group": "F-43m", "property": "phonon-limited electrical resistivity", "method": {"name": "Harmonic phonons and their coupling to each spin's electrons by linear response in PBEsol, without spin–orbit coupling, and then the Boltzmann equation with the spins held in the ground state's order, whose result our own script scales to the converged plasma energies", "program": "dft", "known_error": "It leaves out magnons and disorder of the spins, and in our tests it gave 0.24 to 0.79 times the measured resistivities of seven magnets that are ordered at 300 K, and Fe's current a polarisation of 21%, against 77% measured in a film (arXiv:2412.20531)."}, "notes": ["The mesh of phonons stands for a supercell 12 Å wide.", "The current is shared between the spins by Ziman's formula, as if only phonons scattered, and no collision flipped a spin.", "Magnons and disorder of the spins are left out. They add to the resistivity and mix the two spins' currents, the more so the nearer the ordering temperature is, which isn't calculated here.", "A magnet's phonons are interpolated plainly, with no correction from the mesh for the Fermi surface, which can put λ a fifth or more off.", "These numbers are for spins that are held in order, which can itself make directions differ. If the real crystal orders only below 300 K, or not at all, then at 300 K its current isn't polarised, and any disordered moments may scatter more than the phonons do.", "It's in PBEsol since we don't run r²SCAN's linear response on magnets.", "The remaining notes are on the crystal's structure and ground state.", "r²SCAN puts the magnetic metals Cr, Fe and Co too low in energy beside many of their compounds, so one that has been made can seem unstable, most of all where that element is among its competing phases.", "r²SCAN can give a metal moments that are too large, or that the real one lacks, and can choose the wrong order."], "caution": "Some of these results are doubtful; see the notes after them.", "structure": {"cell": {"a": 5.714}, "sites": [["Fe", "4a", 0, 0, 0], ["Fe", "4c", 0.25, 0.25, 0.25], ["Co", "4b", 0.5, 0.5, 0.5], ["Al", "4d", 0.75, 0.75, 0.75]], "relaxed_in": "r²SCAN", "starting_structure": "a calculated one from the Open Quantum Materials Database"}, "values": {"resistivity_300K_microohm_cm": 12, "current_weighted_mean_free_path_300K_nm": 15, "currents_spin_polarisation_towards_the_majority_percent": 64, "carriers_by_spin": {"majority": {"plasma_energy_eV": 3.1, "states_at_fermi_level_per_eV_per_atom": 0.19, "electron_phonon_coupling_lambda": 0.13, "transport_electron_phonon_coupling": 0.13}, "minority": {"plasma_energy_eV": 2.1, "states_at_fermi_level_per_eV_per_atom": 0.49, "electron_phonon_coupling_lambda": 0.29, "transport_electron_phonon_coupling": 0.28}}}, "ground_state": {"method": "r²SCAN", "program": "dft", "energy_above_hull_meV_per_atom": 69, "magnetic_order": "ferromagnetic"}, "notes_on_the_results": {"notes": ["The values aren't for the structure given, but for the one to which it relaxes again in PBEsol, where its volume is 4.5% smaller. The moments within its atoms' spheres are 25% below the ground state's, and its net moment is 4.84 μB per formula unit, against the ground state's 6.16.", "Any mean free path isn't scaled to the converged plasma energies, and its convergence wasn't checked. With an eighth of the points on the mesh for the Fermi surface, the resistivity differs by 3%. For any spin that carries much of the current, the full mesh's density of states is within 3% of the converged one. The phonons' own mesh wasn't refined. The phonons were calculated directly at none of the wavevectors that would double the primitive cell, so an instability there could be missed."]}, "run_times": {"this_property": ["PBEsol single point (4 atoms, 6×6×6 k-mesh, spin-polarised): 5 s on 4 vCPUs (Intel Xeon).", "PBEsol relaxation, 2 runs (4 atoms, spin-polarised): 9 s (9×9×9 k-mesh, 6 steps) and 37 s (17×17×17 k-mesh, 5 steps) on 4 vCPUs (Intel Xeon).", "PBEsol DFPT electron–phonon coupling with its ground state and Boltzmann resistivity (4 atoms, 9×9×9 k-mesh, 3×3×3 q-mesh, 24×24×24 fine k- and q-mesh, spin-polarised): 3.3 min on 16 vCPUs (AMD EPYC).", "Together these used 56 vCPU-minutes."]}}